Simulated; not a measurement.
{"formula": "ScCrO2Cl2", "space_group": "Pmm2", "property": "effective masses", "method": {"name": "r²SCAN+U+rVV10 without spin–orbit coupling or phonons, as the bare bands' conductivity masses, averaged over each edge's carriers at 300 K", "program": "The DFT code and BoltzTraP2 26.3.1", "known_error": "We have no test on magnets, whose masses depend strongly on the functional and the U."}, "notes": ["The layers lie in the ab plane.", "A carrier's mass is the harmonic mean over directions.", "The distance to the next band is the least at one k-point, among the states within 0.1 eV of the edge.", "A density-of-states mass is that of one band with both spins which would hold as many carriers.", "The moments are held in their order, which a real crystal may have lost at 300 K. Another order, even of nearly the same energy, can halve or double a heavy mass.", "Values are capped at 50 mₑ. A heavier mass is only rough, and the interpolation's noise can make it far too light.", "These masses can depend strongly on the U, and with the same U two codes differed by a quarter in one of our tests. Real carriers in such a crystal may hop as small polarons, which are left out.", "Coordinates of k are in the reciprocal axes of the conventional cell.", "The remaining notes are on the crystal's structure and ground state.", "In our tests on oxides, the gap in r²SCAN with a U missed measured ones by 0.5 eV on average, and was about as often too wide as too narrow.", "r²SCAN+U+rVV10 can choose the wrong magnetic order, or give one to a crystal that really has none."], "caution": "The crystal's structure or ground state is in some doubt; see the notes after the results.", "values": {"electron_mass_mₑ": 2.0, "electron_masses_by_direction_mₑ": {"along a": 1.0, "along c": 3.1, "along b": 4.8}, "electron_mass_within_layers_mₑ": 1.7, "electron_density_of_states_mass_mₑ": 2.5, "effective_density_of_conduction_states_at_300_K_per_cm3": 9.8e+19, "conduction_bottom_at": "near k = (0.26, 0.5, 0.01)", "distance_to_the_next_conduction_band_of_its_spin_eV": 0.23, "distance_to_the_conduction_bottom_of_the_other_spin_eV": 0.98, "hole_mass_mₑ": 1.4, "hole_masses_by_direction_mₑ": {"along b": 0.5, "along a": 4.5, "along c": "over 50"}, "hole_mass_within_layers_mₑ": 0.91, "hole_density_of_states_mass_mₑ": 2.2, "effective_density_of_valence_states_at_300_K_per_cm3": 8e+19, "valence_top_at": "Γ", "distance_to_the_next_valence_band_of_its_spin_eV": 0.72, "distance_to_the_valence_top_of_the_other_spin_eV": 1.16}, "structure": {"cell": {"a": 3.324, "b": 3.918, "c": 7.875}, "sites": [["Sc", "1a", 0, 0, 0], ["Cr", "1d", 0.5, 0.5, 0.2251], ["O", "1b", 0, 0.5, 0.072], ["O", "1c", 0.5, 0, 0.1668], ["Cl", "1b", 0, 0.5, 0.435], ["Cl", "1c", 0.5, 0, 0.7661]], "relaxed_in": "r²SCAN+U+rVV10 (U = 1 eV on Cr)", "starting_structure": "a calculated one from the Open Quantum Materials Database"}, "ground_state": {"method": "r²SCAN+U+rVV10", "program": "dft", "energy_above_hull_meV_per_atom": 53, "magnetic_order": "ferromagnetic", "kind_of_order_is_decided_in_this_method": false}, "notes_on_the_results": {"notes": ["Holes, whose edge lies at Γ: 0.50 mₑ along b, 4.48 along a and 220 along c, with a harmonic mean of 1.35. Within the layers the mass runs from 0.50 mₑ along b to 4.48 along a, with a harmonic mean of 0.91. Their density-of-states mass, that of one band with both spins which would hold as many carriers as all their valleys do, is 2.16 mₑ. At the edge's own wavevector, the next band of its spin lies 1.06 eV lower. Among the states within 0.1 eV of the edge, that vertical distance falls to about 0.72 eV. The other spin's edge lies about 1.16 eV lower.", "The remaining notes are on the crystal's structure and ground state.", "The magnetic order is undecided, since the lowest states are too close to rank with confidence.", "The gap depends on the order: in r²SCAN+U+rVV10 and on the same k-points, another state, with opposed spins and no net moment, has a gap that is 0.06 eV wider."]}, "run_times": {"this_property": ["r²SCAN+U+rVV10 single point with band energies, 5 runs (6 atoms, 384 k-points, spin-polarised): from 8 s (bands at 100 k-points) to 23 s (bands at 320 k-points) on 16 vCPUs, summing to 77 s.", "r²SCAN+U+rVV10 single point with band energies, 2 runs (6 atoms, 384 k-points, spin-polarised): 25 s (bands at 4 k-points) and 27 s (bands at 1 k-point) on 4 vCPUs (Intel Xeon).", "BoltzTraP2, band interpolation and Boltzmann transport (6 atoms, 3 bands, 602 irreducible k-points): 45 s on 4 vCPUs (AMD EPYC).", "Together these used 27 vCPU-minutes."]}}